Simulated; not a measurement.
{"formula": "Cs3Ag2Cl2F5", "space_group": "I4/mmm", "property": "magnetocrystalline anisotropy and orbital moments", "method": {"name": "r²SCAN with spin–orbit coupling, by second variation with a local stand-in for r²SCAN's exchange–correlation kernel in the spins' response", "program": "dft", "known_error": "On 20 ferromagnetic metals in our tests, given their measured structures and orders, it had the measured easy direction for 15 and the anisotropy constant within a factor of two for 10, but another order can reverse its sign."}, "notes": ["These values belong to the calculated collinear order, which may well not be the real one, and another order would have others.", "The finest k-mesh has 1,152 points, with 150 empty bands and a smearing of 0.1 eV.", "In the calculated order, spins are opposed in all of the Ag–Ag pairs at 4.26 Å and in none at 4.67 Å. The real crystal's pattern can be another.", "An element's sites are numbered as they come in the structure.", "The remaining notes are on the crystal's structure and ground state.", "Without a U, r²SCAN can turn an insulating oxide or halide with moments into a metal.", "r²SCAN can give a metal moments that are too large, or that the real one lacks, and can choose the wrong order."], "structure": {"cell": {"a": 4.672, "c": 24.508}, "sites": [["Cs", "2a", 0, 0, 0], ["Cs", "4e", 0, 0, 0.1654], ["Ag", "4e", 0, 0, 0.4131], ["Cl", "4e", 0, 0, 0.3126], ["F", "2b", 0, 0, 0.5], ["F", "8g", 0, 0.5, 0.0849]], "relaxed_in": "r²SCAN", "starting_structure": "a calculated one from the Alexandria database"}, "values": {"anisotropy_constant_MJ_per_m3": null}, "ground_state": {"method": "r²SCAN", "program": "dft", "energy_above_hull_meV_per_atom": 40, "magnetic_order": "antiferromagnetic"}, "notes_on_the_results": {"notes": ["None of the figures below is given as a value, since it is an oxide or a halide that comes out as a metal, which is often false and then spoils the anisotropy.", "Spin–orbit coupling is added to the collinear state by second variation. In r²SCAN the spin moments within atomic spheres are Ag ±0.39, Cl ±0.10, F2 ±0.11 μB.", "The easy axis comes out as c. Spins at right angles to it, along a, cost 0.258 meV per magnetic atom more, so K = 0.309 MJ/m³, to within about 0.008 from the k-points and their smearing.", "Orbital moments within atomic spheres, in second variation, with the spins along c and then along a, and positive where parallel to the atom's spin: Ag 0.056 and 0.082; Cl 0.000 and −0.004; F2 −0.004 and −0.002 μB."]}, "run_times": {"this_property": ["r²SCAN single point with force-theorem magnetic anisotropy, 2 runs (12 atoms, 144 k-points, spin-polarised): 92 s and 4.3 min (1,152-point k-mesh for the non-self-consistent bands) on 16 vCPUs (Intel Xeon).", "pymatgen, Ewald sums of magnetic dipoles: 1 s on 4 vCPUs (Intel Xeon).", "Together these used 93 vCPU-minutes."]}}